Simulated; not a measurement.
{"formula": "CrPd4Cu", "space_group": "P4/mmm", "property": "magnetic ground state among collinear orders", "method": {"name": "r²SCAN", "program": "dft", "known_error": "On metals of V to Ni other than oxides and halides in our tests, it told rightly whether a magnet has a net moment or is an antiferromagnet in 82 of 96, made strong magnets' net moments 14% too large on average, and gave moments to 13 of 22 that have no magnetic order. Its competing phases and elements may have used any of our builds. Put on one zero, their energies agreed within 0.13 meV per atom in nine of ten, but about one magnetic run in fifty ended in another state."}, "notes": ["The moments are spins alone, and a site's is that within a sphere whose radius is about 0.4 of its atom's shortest bond.", "r²SCAN puts the magnetic metals Cr, Fe and Co too low in energy beside many of their compounds, so one that has been made can seem unstable, most of all where that element is among its competing phases.", "Plain r²SCAN's moments in the antiferromagnetic metals that we tested were about right where the measured ones are large, but 1 to 2 μB too high where those are about 2 μB or less. Plain r²SCAN also gives moments, small or large, to many metals that have no magnetic order."], "caution": "Some of these results are doubtful; see the notes after them.", "values": {"magnetic_order": "antiferromagnetic", "kind_of_order_is_decided_in_this_method": true, "net_moment_μB_per_formula_unit": 0.0, "site_moments_μB": {"Cr": [3.11, -3.11]}, "list_of_orders": [{"order": "the ground state's order (spins opposed in all of the Cr–Cr pairs at 2.81 Å, none at 3.98 Å and none at 10.81 Å)", "energy_meV_per_magnetic_atom": -328}, {"order": "spins opposed in all of the Cr–Cr pairs at 2.81 Å, none at 3.98 Å and all at 10.81 Å", "energy_meV_per_magnetic_atom": -279}, {"order": "spins opposed in half of the Cr–Cr pairs at 2.81 Å, all at 3.98 Å and none at 10.81 Å", "energy_meV_per_magnetic_atom": -217}, {"order": "spins opposed in half of the Cr–Cr pairs at 2.81 Å, all at 3.98 Å and all at 10.81 Å", "energy_meV_per_magnetic_atom": -212}, {"order": "parallel spins", "energy_meV_per_magnetic_atom": 0}]}, "structure": {"cell": {"a": 2.758, "c": 11.168}, "sites": [["Cr", "1a", 0, 0, 0], ["Pd", "2g", 0, 0, 0.3446], ["Pd", "2h", 0.5, 0.5, 0.1641], ["Cu", "1d", 0.5, 0.5, 0.5]], "relaxed_in": "r²SCAN", "starting_structure": "a calculated one from the Alexandria database"}, "ground_state": {"method": "r²SCAN", "program": "dft", "energy_above_hull_meV_per_atom": 12}, "notes_on_the_results": {"notes": ["By their coarse meshes of k-points, the list's energies can be several meV off.", "Spins are opposed in all of the Cr–Cr pairs at 2.76 Å and in none at 3.90 Å. The spins form alternating (110) layers, 2.0 Å apart.", "This is the lowest state found from eight collinear starts. The list's distances and energies, per Cr, are from rougher runs with fewer k-points, on the structure relaxed from parallel spins. With the two compared states relaxed and with the full k-points, this state lies 347 meV per Cr below parallel spins. The list leaves out further states, from −178 up."]}}